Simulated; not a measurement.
{"property": "binding of a point defect to a dislocation", "host": "AlP", "host_structure": "zinc-blende", "dislocation": "30° Shockley partial", "burgers_vector": "1/6⟨112⟩, 2.24 Å long", "line": "⟨110⟩", "glide_plane": "{111}", "core": "Al core", "form": "glide set, with its core atoms paired along the line", "defect": "In in place of P", "series": ["Substitutes for P, and its vacancy, at the 30° Shockley partial (Al core) in AlP, by defect", "In in place of P at the dislocations of AlP, by dislocation"], "definition": "The defect's energy in the perfect crystal less that at its best place found at the core, each over the same cell without it, so that a positive value means attraction. The defect is defined by the atoms added and removed, and may take any shape. The main value has the Fermi level 55% of the way up each method's own gap, which is about as near to the middle as the clean cores stay neutral in HSE06, and on each side the charge that HSE06 makes stable there, among those found. The cores' own bands keep their filling.", "cell": "A periodic cell of 576 atoms, 15.5 Å long along the line, has two straight dislocations of opposite sign, joined by a ribbon of intrinsic stacking fault. Each lies 19 Å from the nearest other, and the cell was strained to cancel its mean stress, except along the line. The two cores are chemically unlike, and can carry opposite charges, which shifts each one's electrostatic potential. One dislocation takes the defect.", "method": "Plane-wave PAW DFT in our DFT code, at 0 K, with no vibrations or spin–orbit coupling. Every run has a cutoff of 330 eV (the middle of its fade, and below the program's default for many elements) and Gaussian smearing of 0.01 eV. r²SCAN relaxed the structures, at its own lattice. The values in HSE06 and a dielectric-dependent r²SCAN hybrid (13.6% exact exchange, which is 1/ε∞ in r²SCAN) are single points on those. Each supercell's energy follows our DFT code's search for lower electronic states, magnetic ones included. The reference is a perfect supercell of 576 atoms with the same length along the line. Forces are under 0.02 eV/Å, at the k-point (¼, ¼, ¼). Charged cells have Kumagai and Oba's correction, with r²SCAN's static permittivity (a mean of 9.5), and the two cells are aligned by the potential at the atoms farthest from the cores. A charge counts only where our own test finds its carriers bound to the defect, and not spread through the cell or along a core. A carrier that only a hybrid's own relaxation would trap is missed.", "search": "At the core the learned potential PET-MAD made 68 relaxations, from unlike sites and from random leaps. At each charge of the main search another learned potential relaxed 48 starts. DFT relaxed 44 structures: the lowest of those and some sites picked for their strain or bonding, and at other charges its own lowest and some with a bond opened, and some for their likeness to the crystal's best. The perfect crystal was searched likewise, with 14 in DFT.", "known_errors": "This kind of calculation missed its small check against measurements. In Si, r²SCAN binds neutral O 44% and neutral B 90% more strongly than measured, and neutral Au 53% more weakly, though measurements average over sites. A weaker check of sites, mostly against images of nitride alloys, passed with 9 of 10: in eight cases in GaN, AlN and diamond (four from one experiment) r²SCAN puts the solute on the observed side of the core, as its size alone would, and in GaN it picks the dislocation that gathers more Al, but not the one that gathers more Mg. Binding energies in other hosts, and the charge levels, are unchecked. In 15 repeats, a cell with 1.8 times the atoms changed r²SCAN's binding by 0.025 eV (3%) on average, and by up to 0.08 eV (20%) for a charged dopant in GaAs. In 5, a longer line changed it by 0.016 eV (1%) on average. In 29 random cases, two searches from different seeds, one twice as wide and neither with exchanges of atoms, gave main values within 0.05 eV in 25. For a vacancy and an interstitial in SiC they differed by 0.6 and 0.7 eV (19 and 66%). In 6 cases the energy at some charge differed by over 0.1 eV, so the other charges and the levels are less sure. On 67 bindings in 14 semiconductors, r²SCAN in VASP differed by 0.024 eV (2%) on average, and at most by 0.18 eV (43%), for Cu in InP. That leaves out five in which VASP ended in another spin state, and those in which it gave no value. In 58 tests of r²SCAN, PBEsol and RPBE on small cells, these settings gave forces within 0.5% of those at 600 eV with the default cores.", "doubts": ["A charged defect's binding here includes the electrostatic potential of a charged line, which depends on the distance to the other core, and in a real crystal on its screening.", "Some of these results are doubtful; see the notes after them."], "charge": {"at_the_core": 1, "in_the_perfect_crystal": 1}, "binding_energy_eV": {"r²SCAN": 1.41, "HSE06": 1.43, "dielectric-dependent r²SCAN hybrid": 1.42}, "agreement": "All find attraction. They span 0.02 eV, or 1% of their mean size.", "by_charge": {"+3": {"r²SCAN at the core": "5 Al at 2.57–2.85 Å, 1.0 μB, but not stable while the clean core is neutral, so the core itself may hold these carriers", "r²SCAN in the perfect crystal": "4 Al at 2.72–3.09 Å, 1.0 μB, and metastable, as freeing carriers to a band gains 0.09 eV"}, "+2": {"r²SCAN at the core": "5 Al at 2.63–2.86 Å, 0.0 μB, but not stable while the clean core is neutral, so the core itself may hold these carriers", "r²SCAN in the perfect crystal": "4 Al at 2.71–3.12 Å, 2.0 μB"}, "+1": {"r²SCAN at the core": "5 Al at 2.60–2.79 Å, 1.0 μB", "r²SCAN in the perfect crystal": "4 Al at 2.70 Å, 3.0 μB", "binding_eV": {"r²SCAN": 1.41, "HSE06": 1.43}}, "0": {"r²SCAN at the core": "5 Al at 2.48–2.99 Å, 0.0 μB", "r²SCAN in the perfect crystal": "4 Al at 2.56–2.67 Å, 2.0 μB", "binding_eV": {"r²SCAN": 1.38, "HSE06": 1.42}}, "−1": {"r²SCAN at the core": "4 Al at 2.57–2.64 Å, 1.0 μB, but not stable while the clean core is neutral, so the core itself may hold these carriers", "r²SCAN in the perfect crystal": "4 Al at 2.52–2.63 Å, 1.0 μB"}, "−2": {"r²SCAN at the core": "4 Al at 2.50–2.53 Å, 0.0 μB, but not stable while the clean core is neutral, so the core itself may hold these carriers", "r²SCAN in the perfect crystal": "4 Al at 2.49–2.50 Å, 0.0 μB, and metastable, as freeing carriers to a band gains 0.07 eV"}}, "charge_levels": {"about": "Transitions between the charges that count, in eV above the perfect crystal's valence edge, so with no shallow, hydrogen-like ones. HSE06 has only the charges that r²SCAN makes stable, or nearly so, in or near its gap, at the core or in the crystal. The core's are given only within the window in which the clean core stays neutral, as judged by the clean array's bands and by opening a bond to trap two carriers. Here it's narrowed by a deeper trap, which separate runs found by relaxing a guest's charged form without the guest.", "r²SCAN": {"crystal's_gap": 1.92, "in_the_perfect_crystal": {"+2/+1": 0.25, "+1/0": 1.07, "0/−1": 1.51}, "window": [1.04, 1.85], "at_the_core": {"+1/0": 1.1}, "binding_eV_with_the_Fermi_level_at_the_window's_ends": [1.41, 1.04]}, "HSE06": {"crystal's_gap": 2.28, "in_the_perfect_crystal": {"+3/+2": 0.17, "+2/+1": 0.54, "+1/0": 1.32, "0/−1": 1.75, "−1/−2": 2.24}, "window": [1.26, 2.28], "at_the_core": {"+1/0": 1.32}, "binding_eV_with_the_Fermi_level_at_the_window's_ends": [1.43, 0.86]}}, "by_place": {"about": "r²SCAN's binding at each unlike place that it relaxed, with the charge 0 there and in the perfect crystal.", "columns": ["x from the core's middle (Å)", "y", "the clean site's volume (% over the crystal's)", "nearest atoms", "binding (eV)"], "rows": [[2.0, -0.5, -0.1, "5 Al at 2.48–2.99 Å, with 0 μB, for 2 in the crystal", 1.38], [2.0, -0.5, 8.0, "5 Al at 2.48–2.99 Å, with 0 μB, for 2 in the crystal", 1.36], [1.7, -0.4, 8.0, "5 Al at 2.56–2.76 Å, with 0 μB, for 2 in the crystal", 1.24], [-1.8, -0.5, -1.2, "5 Al at 2.47–2.94 Å, with 0 μB, for 2 in the crystal", 1.21], [2.0, -0.5, 8.0, "4 Al at 2.58–2.66 Å, with 0 μB, for 2 in the crystal", 1.17], [-0.3, -3.1, 4.2, "4 Al at 2.58–2.87 Å, with 0 μB, for 2 in the crystal", 0.96], [-1.7, -0.4, 7.1, "4 Al at 2.57–2.66 Å, with 0 μB, for 2 in the crystal", 0.89], [-0.3, -3.4, 4.2, "4 Al at 2.56–2.64 Å, with 0 μB, for 2 in the crystal", 0.6], [8.5, -10.0, 0.0, "4 Al at 2.56–2.66 Å", 0.03, "between the dislocations"], [-0.1, 2.6, -1.4, "4 Al at 2.50–2.69 Å, with 0 μB, for 2 in the crystal", 0.01], [-1.0, 6.0, -2.1, "4 Al at 2.53–3.07 Å, with 0 μB, for 2 in the crystal", -0.08]]}, "structures_in_r²SCAN": {"about": "Of the main states. Atoms are given in Å from the guest, with z along the line, and at the core y normal to {111}. The crystal's nearest neighbours are 2.37 Å apart. A Löwdin charge depends on its basis, and suits only a comparison of the two places.", "clean_core": {"period_ang": 7.75, "in_7.75_ang_of_line": {"rings_of_3_4_5_or_7_atoms": {"5": 3}, "atoms_without_their_four_usual_neighbours": {"Al bonded to 1 Al and 3 P": 2}}, "shortest_and_longest_bonds_ang": {"Al–P": [2.32, 2.46], "Al–Al": [2.59, 2.59]}, "least_and_greatest_bond_angle_deg": [87, 127]}, "at_the_core": {"ang_from_the_core's_middle": 1.7, "side": "level with its middle", "clean_site's_Voronoi_volume_percent_over_the_crystal's": 8.0, "clean_site's_neighbours": {"Al": 4}, "electron's_potential_energy_at_the_clean_site_over_the_far_atoms'_eV": 0.19, "nearest_atoms": "5 Al at 2.60–2.79 Å", "ang_off_its_site": 0.55, "host_atoms_that_moved_over_0.3_bonds": 1, "Lowdin_charge_e": -0.38, "moment_added_to_the_cell_muB": 1.0, "guest's_Hirshfeld_moment_muB": 0.3, "charge_correction_eV": 0.08, "atoms": ["In 0.00 0.00 0.00", "Al -1.77 1.05 1.59", "Al 1.72 0.56 -1.89", "Al 0.23 -2.64 -0.19", "Al 1.47 0.70 2.23", "Al -1.30 0.76 -2.35", "P 1.78 2.93 -1.35", "P -1.59 3.28 0.87", "P 0.41 -0.17 -3.76", "P -3.70 -0.20 1.17", "Al 0.67 3.82 0.62", "P -2.09 -3.31 -0.43", "P 1.33 -3.33 1.83", "P 1.38 -3.42 -2.08", "P 0.51 -0.18 4.20"]}, "in_the_perfect_crystal": {"nearest_atoms": "4 Al at 2.70 Å", "ang_off_its_site": 0.01, "host_atoms_that_moved_over_0.3_bonds": 0, "Lowdin_charge_e": -0.04, "moment_added_to_the_cell_muB": 3.0, "guest's_Hirshfeld_moment_muB": 0.97, "charge_correction_eV": 0.08, "atoms": ["In 0.00 0.00 0.00", "Al -1.28 0.90 -2.19", "Al -1.28 0.90 2.20", "Al 0.00 -2.70 0.00", "Al 2.54 0.90 0.00", "P 0.01 -0.01 -3.92", "P 0.01 -0.01 3.93", "P 1.14 -3.20 -1.98", "P 3.40 -0.01 -1.98", "P 1.14 -3.20 1.98", "P 3.40 -0.01 1.98", "P -2.29 -3.20 0.00", "P 2.26 3.23 0.00", "P -3.42 -0.01 -1.95", "P -1.13 3.23 -1.95", "P -3.42 -0.01 1.96", "P -1.13 3.23 1.96"]}}, "notes_on_the_results": {"doubts": ["Atoms over two bonds from the defect moved by up to 0.6 Å, so the core has shifted or been rebuilt, and the value holds for one defect in each 15 Å of line.", "In HSE06 the clean cell would itself take up charge at that Fermi level, so the neutral line isn't the true reference there."]}, "run_times": ["r²SCAN relaxation of the host alone in the dipole's cell, with a search for lower electronic states, in our DFT code (576 atoms): 26 s on one H100.", "a search of a defect's sites and shapes, with the learned potential PET-MAD, 2 runs (576 atoms): 207 to 428 s each on 16 vCPUs (AMD EPYC 9755, Intel Xeon 6975P-C).", "r²SCAN relaxation of the defect in the dipole's cell, with a search for lower electronic states, in our DFT code, 44 runs (576 atoms): 28 to 233 s each on one H100.", "relaxations with a learned potential, and not DFT, 12 runs (576 atoms): 3 to 10 s each on one shared H100.", "r²SCAN relaxation of the host after the guest has left, in the dipole's cell, with a search for lower electronic states, in our DFT code, 6 runs (576 atoms): 25 to 40 s each on one H100.", "HSE06 single point of the defect in the dipole's cell, with a search for lower electronic states, in our DFT code, 6 runs (576 atoms): 49 to 59 s each on one H100.", "HSE06 single point of the host alone in the dipole's cell, with a search for lower electronic states, in our DFT code (576 atoms): 45 s on one H100.", "r²SCAN relaxation of carriers that the clean core traps, in the dipole's cell, with a search for lower electronic states, in our DFT code, 2 runs (576 atoms): 24 to 43 s each on one H100.", "HSE06 single point of carriers that the clean core traps, in the dipole's cell, with a search for lower electronic states, in our DFT code (576 atoms): 45 s on one H100.", "dielectric-dependent r²SCAN hybrid single point of the defect in the dipole's cell, with a search for lower electronic states, in our DFT code (576 atoms): 68 s on one H100.", "dielectric-dependent r²SCAN hybrid single point of the host alone in the dipole's cell, with a search for lower electronic states, in our DFT code (576 atoms): 65 s on one H100.", "r²SCAN relaxation of the host alone in the perfect supercell, with a search for lower electronic states, in our DFT code (576 atoms): 24 s on one H100.", "r²SCAN relaxation of the defect in the perfect supercell, with a search for lower electronic states, in our DFT code, 14 runs (576 atoms): 28 to 274 s each on one H100.", "HSE06 single point of the defect in the perfect supercell, with a search for lower electronic states, in our DFT code, 6 runs (576 atoms): 47 to 78 s each on one H100.", "HSE06 single point of the host alone in the perfect supercell, with a search for lower electronic states, in our DFT code (576 atoms): 44 s on one H100.", "dielectric-dependent r²SCAN hybrid single point of the defect in the perfect supercell, with a search for lower electronic states, in our DFT code (576 atoms): 69 s on one H100.", "dielectric-dependent r²SCAN hybrid single point of the host alone in the perfect supercell, with a search for lower electronic states, in our DFT code (576 atoms): 68 s on one H100."]}